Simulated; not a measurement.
{"formula": "KC2N3", "space_group": "P2_1/c", "property": "electric field gradients and quadrupole couplings", "method": {"name": "r²SCAN", "program": "dft", "known_error": "In our tests on 74 crystals, 83 quadrupole couplings of various elements lay typically 10% from the measured ones, and within 25% four times in five, though small ones can be far off."}, "notes": ["The gradients are for atoms at rest. Vzz is the tensor's principal value of largest size. A coupling is the size of eQVzz/h, for the isotope's tabulated quadrupole moment Q (Stone, IAEA, INDC(NDS)-0833, 2021). A site's number counts its element's sites in the structure's order.", "The remaining notes are on the crystal's structure and ground state.", "The gap in r²SCAN is typically 20 to 30% too narrow, by our tests."], "caution": "Some of these results are doubtful; see the notes after them.", "structure": {"cell": {"a": 3.743, "b": 11.939, "c": 24.527, "beta": 94.93}, "sites": [["K", "4e", 0.0807, 0.1501, 0.0146], ["K", "4e", 0.1332, 0.5882, 0.0992], ["K", "4e", 0.3879, 0.0008, 0.2442], ["C", "4e", 0.0341, 0.7193, 0.7932], ["C", "4e", 0.2206, 0.2438, 0.2924], ["C", "4e", 0.2364, 0.6405, 0.3507], ["C", "4e", 0.2628, 0.6779, 0.8795], ["C", "4e", 0.4345, 0.0104, 0.9027], ["C", "4e", 0.4647, 0.6288, 0.9669], ["N", "4e", 0.0912, 0.6703, 0.3008], ["N", "4e", 0.1196, 0.182, 0.7557], ["N", "4e", 0.1205, 0.6394, 0.8309], ["N", "4e", 0.2935, 0.529, 0.357], ["N", "4e", 0.3239, 0.7131, 0.392], ["N", "4e", 0.327, 0.1819, 0.3273], ["N", "4e", 0.3458, 0.5979, 0.9183], ["N", "4e", 0.4266, 0.1486, 0.4876], ["N", "4e", 0.4382, 0.5547, 0.5574]], "relaxed_in": "r²SCAN", "starting_structure": "a calculated one from the Materials Project"}, "values": {"sites": {"K1": {"Vzz_1e21_V_per_m2": -1.04, "asymmetry": 0.99, "isotope": "39K", "quadrupole_coupling_size_MHz": 1.52, "highest_NQR_line_MHz": 0.877}, "K2": {"Vzz_1e21_V_per_m2": 1.64, "asymmetry": 0.6, "isotope": "39K", "quadrupole_coupling_size_MHz": 2.39, "highest_NQR_line_MHz": 1.27}, "K3": {"Vzz_1e21_V_per_m2": 1.84, "asymmetry": 0.59, "isotope": "39K", "quadrupole_coupling_size_MHz": 2.69, "highest_NQR_line_MHz": 1.42}, "C1": {"Vzz_1e21_V_per_m2": 2.74, "asymmetry": 0.16}, "C2": {"Vzz_1e21_V_per_m2": -3.47, "asymmetry": 0.13}, "C3": {"Vzz_1e21_V_per_m2": 2.73, "asymmetry": 0.22}, "C4": {"Vzz_1e21_V_per_m2": 2.71, "asymmetry": 0.27}, "C5": {"Vzz_1e21_V_per_m2": -3.5, "asymmetry": 0.12}, "C6": {"Vzz_1e21_V_per_m2": -3.53, "asymmetry": 0.14}, "N1": {"Vzz_1e21_V_per_m2": -6.01, "asymmetry": 0.72, "Vzz_axis": "at 58° to its shortest bond (to C)", "isotope": "14N", "quadrupole_coupling_size_MHz": 2.97, "highest_NQR_line_MHz": 2.76}, "N2": {"Vzz_1e21_V_per_m2": 7.22, "asymmetry": 0.16, "Vzz_axis": "at 28° to its shortest bond (to C)", "isotope": "14N", "quadrupole_coupling_size_MHz": 3.57, "highest_NQR_line_MHz": 2.82}, "N3": {"Vzz_1e21_V_per_m2": -6.1, "asymmetry": 0.66, "Vzz_axis": "at 57° to its shortest bond (to C)", "isotope": "14N", "quadrupole_coupling_size_MHz": 3.01, "highest_NQR_line_MHz": 2.76}, "N4": {"Vzz_1e21_V_per_m2": 7.11, "asymmetry": 0.2, "Vzz_axis": "at 28° to its shortest bond (to C)", "isotope": "14N", "quadrupole_coupling_size_MHz": 3.51, "highest_NQR_line_MHz": 2.81}, "N5": {"Vzz_1e21_V_per_m2": -5.64, "asymmetry": 0.91, "Vzz_axis": "at 57° to its shortest bond (to C)", "isotope": "14N", "quadrupole_coupling_size_MHz": 2.79, "highest_NQR_line_MHz": 2.72}, "N6": {"Vzz_1e21_V_per_m2": -3.73, "asymmetry": 0.56, "Vzz_axis": "towards a neighbouring C", "isotope": "14N", "quadrupole_coupling_size_MHz": 1.84, "highest_NQR_line_MHz": 1.64}, "N7": {"Vzz_1e21_V_per_m2": 7.18, "asymmetry": 0.15, "Vzz_axis": "at 28° to its shortest bond (to C)", "isotope": "14N", "quadrupole_coupling_size_MHz": 3.55, "highest_NQR_line_MHz": 2.79}, "N8": {"Vzz_1e21_V_per_m2": -3.62, "asymmetry": 0.6, "Vzz_axis": "towards a neighbouring C", "isotope": "14N", "quadrupole_coupling_size_MHz": 1.79, "highest_NQR_line_MHz": 1.61}, "N9": {"Vzz_1e21_V_per_m2": -3.59, "asymmetry": 0.54, "Vzz_axis": "towards a neighbouring C", "isotope": "14N", "quadrupole_coupling_size_MHz": 1.77, "highest_NQR_line_MHz": 1.57}}}, "ground_state": {"method": "r²SCAN", "program": "dft", "energy_above_hull_meV_per_atom": 0, "magnetic_order": "none"}, "notes_on_the_results": {"notes": ["By Löwdin's projections, N2's p orbital along the axis of Vzz holds 1.11 electrons, and the two across it 1.50 each on average; N4's p orbital along the axis of Vzz holds 1.11 electrons, and the two across it 1.49 each on average; N7's p orbital along the axis of Vzz holds 1.11 electrons, and the two across it 1.50 each on average. These counts move charge from anions to cations, so they compare only between sites with like neighbours, and to about 0.03 electron. In our tests such counts followed large changes of a gradient, but not always those of about 10%.", "Where the asymmetry is near 1, Vzz's sign and axis say little.", "The remaining notes are on the crystal's structure and ground state.", "Learned potentials relaxed some other structures of this formula and put them higher, and DFT didn't calculate them, so one may still be lower."]}, "run_times": {"this_property": ["r²SCAN single point with electric field gradients (72 atoms, 40 k-points): 46 s on 16 vCPUs (AMD EPYC).", "r²SCAN single point (72 atoms, 40 k-points): 86 s on 16 vCPUs (AMD EPYC).", "Together these used 35 vCPU-minutes."]}}